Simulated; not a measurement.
{"formula": "LaHfAu2Ga2", "space_group": "P-6m2", "property": "electric field gradients and quadrupole couplings", "method": {"name": "r²SCAN", "program": "dft", "known_error": "These runs use the DFT code's usual PAW data, as the ground state did."}, "notes": ["The gradients are for atoms at rest. Vzz is the tensor's principal value of largest size. A coupling is the size of eQVzz/h, for the isotope's tabulated quadrupole moment Q (Stone, IAEA, INDC(NDS)-0833, 2021).", "Spin–orbit coupling is left out, which can move the gradients at and beside Hf and Au. In our tests it moved some heavy elements' by next to nothing, and Bi's in Bi₂Se₃ by over half.", "The gradients are those of the magnetic state, whose order, uneven filling of the orbitals or slight distortion can give a site a gradient or an asymmetry that the structure's symmetry forbids. Where it makes a site's atoms differ, the largest is given. An NQR line leaves out the hyperfine field of that order, which would split it."], "caution": "Some of these results are doubtful; see the notes after them.", "structure": {"cell": {"a": 4.439, "c": 7.365}, "sites": [["La", "1a", 0, 0, 0], ["Hf", "1b", 0, 0, 0.5], ["Au", "2h", "1/3", "2/3", 0.2979], ["Ga", "2i", "2/3", "1/3", 0.2962]], "relaxed_in": "r²SCAN", "starting_structure": "a calculated one from the Open Quantum Materials Database"}, "values": {"sites": {"La": {"Vzz_1e21_V_per_m2": -7.1, "asymmetry": 0.0, "isotope": "139La", "quadrupole_coupling_size_MHz": 35.3, "highest_NQR_line_MHz": 7.57}, "Hf": {"Vzz_1e21_V_per_m2": -1.04, "asymmetry": 0.0, "isotope": "177Hf", "quadrupole_coupling_size_MHz": 84.4, "highest_NQR_line_MHz": 18.1}, "Au": {"Vzz_1e21_V_per_m2": 24.7, "asymmetry": 0.0, "Vzz_axis": "along c", "isotope": "197Au", "quadrupole_coupling_size_MHz": 327, "highest_NQR_line_MHz": 164}, "Ga": {"Vzz_1e21_V_per_m2": 7.49, "asymmetry": 0.0, "isotope": "69Ga", "quadrupole_coupling_size_MHz": 31.0, "highest_NQR_line_MHz": 15.5}}}, "ground_state": {"method": "r²SCAN", "program": "dft", "energy_above_hull_meV_per_atom": 14, "magnetic_order": "ferromagnetic"}, "notes_on_the_results": {"notes": ["By Löwdin's projections in the DFT code, Au's d orbitals hold 9.50 electrons, and dxy + dx²−y² − (dxz + dyz)/2 − dz² is −0.07, with z along the axis of Vzz. These counts move charge from anions to cations, so they compare only between sites with like neighbours, and to about 0.03 electron. A positive imbalance makes Vzz more positive, but uneven p orbitals, which aren't counted, often outweigh it.", "The gradient at Au is less sure than the known error says. Those of linear gold(I) were 11 to 38% too small, and those of square-planar gold(III) up to 1.9 mm/s off, most of all where the measured one is near zero.", "At La, Hf and Ga, a coarser mesh of k-points may change the gradient by up to a quarter, or by 0.04 × 10²¹ V/m² where it is small.", "The remaining notes are on the crystal's structure and ground state.", "DFT often gives a metal weak moments that the real one lacks, so this one's may not be real."]}, "run_times": {"this_property": ["r²SCAN single point with electric field gradients (6 atoms, 3,971 k-points, spin-polarised): 3.9 min on 4 vCPUs (Intel Xeon).", "r²SCAN single point with electric field gradients on a coarser k-mesh as a check, 3 runs (6 atoms, 1,764 k-points, spin-polarised): 1.9 to 4.5 min each on 4 vCPUs (Intel Xeon), summing to 9.2 min.", "r²SCAN search for the lowest filling of the orbitals with electric field gradients on a coarser k-mesh as a check (6 atoms, 1,764 k-points, spin-polarised): 4.3 min on 4 vCPUs (Intel Xeon).", "r²SCAN single point (6 atoms, 968 k-points, spin-polarised): 1.9 min on 4 vCPUs (AMD EPYC).", "Together these used 78 vCPU-minutes."]}}